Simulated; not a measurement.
{"kind": "a ferroelectric domain wall's energy and its barrier to moving", "material": "ZrO₂", "phase": "the polar orthorhombic phase (Pca2₁), with its long axis a, its polar and spacer layers of oxygen stacked along b, and its polar axis c. Its non-polar parent is taken as the cubic fluorite", "condition": "on its own relaxed lattice", "wall": "180° wall on (110), a twin that exchanges a and b, by the operation (b,a,−c)", "domains": "B is A under the operation (b,a,−c) about a cation's site of the cubic fluorite. The tetragonal pattern is the oxygen columns' alternating shift along a.", "route": "As the wall moves, each oxygen stays within its own tetrahedron of cations.", "method": "Plane-wave PAW DFT at 0 K, with no applied field and no zero-point energy, in our DFT code, whose builds are named with the runs below. The main method is r²SCAN+rVV10, on whose forces the structures were relaxed. The periodic cell has 180 sites and two walls, and is 55 Å long. Its first two vectors are the single domain's, and its third was free. The two domains were joined at a plane and relaxed, from 1 start. The learned potential PET-MAD then relaxed 15 shaken or shifted copies of one wall, and DFT tried 2 of the other forms that it found. The step is a climbing elastic band of 9 images, on which one wall moves by 3.65 Å to its next like place, everywhere at once. PET-MAD relaxed 6 starting paths, and DFT 1 of them, with steps that the potential proposed. For those starts and steps, a rough term for long-range electric fields was added to the potential. All that was done again in r²SCAN and PBEsol, each from its own relaxed crystal. The values in LDA and HSE06 are single points on the main method's structures, stretched to each one's own lattice, which tend to agree better than separate relaxations would. VASP 6.6.1 repeated the main method's points, with its own PAW potentials at 600 eV. Our DFT code's energies are on a 4×3×1 k-mesh through Γ, where the relaxations had it shifted, at a cutoff of 540 eV (510 in HSE06). Its search for lower electronic states was on for each of those points, which were closed shells, without spin. A real wall moves far more easily, by small nuclei and with the help of heat.", "numerical_checks": "In a few early wurtzites and PbTiO₃, VASP's wall energies and barriers on the same structures lay within 3% of these. In 19 walls a search three times as wide changed no energy by over 0.1%, and lowered no barrier by over 3.4 mJ/m² (7%). In short cells of 17 wurtzites and PbTiO₃ the RPA's wall energies lay 3 to 14% over r²SCAN's, and its barriers within 9%. In AgI, CuI and CuBr its energies were 25 to 290% higher, and its barriers up to 41%. In nine fluorites its energies lay within 3%, but for the Pbca wall's, which were about 10 mJ/m² (35 to 71%) lower, and its barriers were up to 54% higher. In longer cells GaN's values moved by under 1%, and the energy and barrier of PbTiO₃'s 90° wall by 1.5 and 11%.", "series": ["Domain walls in ZrO₂, on its own relaxed lattice, changing the wall", "The 180° wall on (110), a twin that exchanges a and b, by the operation (b,a,−c), moving so that each oxygen stays within its own tetrahedron of cations, in crystals of the fluorite family on their own lattices, changing the crystal"], "lab_check": "No measured wall energy, barrier or binding energy was found for HfO₂ or ZrO₂, so these values are unchecked. Of the first twelve 180° walls calculated in Hf₀.₅Zr₀.₅O₂, the main method's lowest is the one that is locally Pbca, which is the one that has been imaged (PMC8814215). That is a weak test, since earlier calculations agree. A preprint's line scans find more La at two of HfO₂'s walls than in the domains (arXiv:2603.15041), and our mark, set beforehand, was that La paired with a vacancy binds by over 0.05 eV at more than half of the walls. It does so at four of the six that were calculated, one of them by only 0.07 eV, and the other two give no binding, since the vacancy hops. That too is weak, as it tests only a sign, and our rule for telling a hop was settled after those runs.", "wall_energy_mJ_per_m2": {"r²SCAN+rVV10": 497.6, "r²SCAN": 473.4, "PBEsol": 466.6, "LDA": 498.4, "HSE06": 459.8, "r²SCAN+rVV10 in VASP": 494.7}, "energy_of_the_higher_form_that_the_plain_join_relaxed_to_mJ_per_m2": {"r²SCAN+rVV10": 518.1, "LDA": 511.4, "HSE06": 484.9, "r²SCAN+rVV10 in VASP": 517.3}, "barrier_to_one_step_mJ_per_m2": {"r²SCAN+rVV10": 37.8, "r²SCAN": 48.0, "PBEsol": 38.2, "LDA": 17.8, "HSE06": 46.0, "r²SCAN+rVV10 in VASP": 39.9}, "agreement": "The methods agree on the sign of the wall's energy, and span 8% of the largest value. The methods agree on the sign of the barrier, and span 63% of the largest value.", "frame": "The wall lies in the xy plane, with the domain A above it and B below, and a step moves it upwards, so that B grows. From the non-polar parent, A's cations are shifted against its anions towards +x, and B's towards −x, and at a 90° wall both towards +z as well. A row is a line of atoms along x.", "in_r²SCAN+rVV10": {"single_domain": {"lattice_Å": {"a": 5.271, "b": 5.06, "c": 5.083}, "change_of_polarisation_as_the_wall_passes_by_Berry_phases_µC_per_cm2": 107.4}, "expansion_across_the_wall_pm": 5, "offset_of_A's_cation_lattice_from_B's_along_x_and_y_pm": [-12, 15], "rows_across_the_wall": {"columns": "element, height above the wall (Å), shift along x (Å) from the middle of its four cations in the cubic parent", "rows": ["O -7.5 0.008", "O -7.5 0.563", "O -5.7 0.009", "O -5.7 0.553", "O -3.8 0.027", "O -3.8 0.519", "O -2.0 0.025", "O -2.0 0.461", "O -0.2 -0.001", "O -0.2 0.430", "O 1.7 -0.511", "O 1.7 -0.011", "O 3.5 0.020", "O 3.5 -0.510", "O 5.3 -0.501", "O 5.3 -0.015", "O 7.1 -0.003", "O 7.1 -0.559", "O 9.0 -0.561", "O 9.0 -0.011"]}, "bonds_and_charges": {"about": "An ion's neighbours are the counter-ions within 1.27 times the mean of its three shortest bonds.", "in_a_domain": {"Zr": {"ions_by_number_of_neighbours": {"7": 4}, "shortest_mean_longest_bond_Å": [2.035, 2.16, 2.254], "least_and_most_Bader_charge": [2.69, 2.69]}, "O": {"least_and_most_Bader_charge": [-1.35, -1.34]}}, "within_2.9_Å_of_the_wall": {"Zr": {"ions_by_number_of_neighbours": {"6": 1, "7": 4, "8": 1}, "shortest_mean_longest_bond_Å": [2.042, 2.163, 2.418], "least_and_most_Bader_charge": [2.68, 2.7]}, "O": {"least_and_most_Bader_charge": [-1.37, -1.3]}}, "the_same_at_the_top_of_the_step": {"Zr": {"ions_by_number_of_neighbours": {"7": 4, "8": 2}, "shortest_mean_longest_bond_Å": [1.993, 2.191, 2.576], "least_and_most_Bader_charge": [2.67, 2.71]}, "O": {"least_and_most_Bader_charge": [-1.38, -1.29]}}}, "step": {"wall's_area_in_the_cell_Å2": 37.1, "images'_energies_meV": [0, 17, 86, 88, 54, 66, 74, 78, 58, 30, 0], "share_of_the_step's_dipole_by_formal_charges": [0.0, 0.03, 0.23, 0.31, 0.49, 0.52, 0.61, 0.68, 0.83, 0.93, 1.0], "furthest_move": "O, by 1.28 Å", "order": "The cell's 2 moving rows go one after another."}}, "in_r²SCAN": {"lattice_Å": {"a": 5.286, "b": 5.072, "c": 5.097}, "change_of_polarisation_as_the_wall_passes_by_Berry_phases_µC_per_cm2": 103.1}, "in_PBEsol": {"lattice_Å": {"a": 5.256, "b": 5.05, "c": 5.07}, "change_of_polarisation_as_the_wall_passes_by_Berry_phases_µC_per_cm2": 108.8}, "band_edges": {"about": "On the k-mesh, with the potentials lined up in the middles of the domains.", "r²SCAN+rVV10": {"gap_of_a_single_domain_eV": 4.434, "gap_of_the_cell_with_walls_eV": 4.254, "shifts_of_its_valence_and_conduction_edges_eV": [0.13, -0.05]}, "HSE06": {"gap_of_a_single_domain_eV": 5.56, "gap_of_the_cell_with_walls_eV": 5.389, "shifts_of_its_valence_and_conduction_edges_eV": [0.13, -0.04]}}, "structure_in_r²SCAN+rVV10": {"about": "The atoms within 5.5 Å of the plane where the domains were joined, in Å.", "cell": [[5.083, 0.0, 0.0], [0.0, 7.307, 0.0], [-0.219, 3.953, 54.826]], "atoms": ["Zr 0.054 1.701 -4.411", "Zr 0.033 -2.106 -4.538", "O 1.350 3.388 -4.549", "O 3.875 3.489 -4.791", "O 1.784 0.517 -4.805", "O 4.329 -0.244 -3.977", "Zr 2.574 3.616 -2.757", "Zr 2.607 0.019 -2.884", "O 1.292 1.595 -2.542", "O 3.845 1.884 -2.689", "O 1.655 -1.767 -3.159", "O 4.271 -2.513 -2.709", "Zr -0.166 -1.936 -0.746", "Zr -0.040 1.910 -0.868", "O 0.697 -0.016 -0.450", "O 3.241 -0.731 -1.093", "O 1.198 3.683 -1.121", "O 3.715 3.638 -0.707", "Zr 2.436 -0.241 0.846", "Zr 2.419 3.506 0.839", "O 1.161 5.192 1.020", "O 3.728 5.409 1.105", "O 0.682 2.325 1.076", "O 3.211 1.503 0.269", "Zr -0.068 1.841 2.943", "Zr -0.074 5.633 2.794", "O 0.681 3.816 3.392", "O 3.235 2.964 2.600", "O 1.173 0.040 2.539", "O 3.721 0.185 2.715", "Zr 2.477 3.524 4.545", "Zr 2.472 -0.021 4.413", "O 1.200 1.668 4.654", "O 3.742 1.816 4.796", "O 0.643 6.202 4.750", "O 3.185 5.319 3.902"]}, "run_times": ["r²SCAN+rVV10 relaxation of the unit cell in our DFT code, with starts or steps proposed by the learned potential PET-MAD, and its Berry phases (12 atoms): 42 s on 8 vCPUs (AMD EPYC).", "r²SCAN+rVV10 relaxations and elastic bands of a clean wall in our DFT code, with starts or steps proposed by the learned potential PET-MAD and a rough term for long-range fields (180 atoms): 6,687 s on 16 vCPUs (AMD EPYC).", "r²SCAN+rVV10 single points in our DFT code, with a search for lower electronic states (180 atoms): 1,289 s on 16 vCPUs (AMD EPYC).", "LDA relaxation of the unit cell in our DFT code, with starts or steps proposed by the learned potential PET-MAD, and its Berry phases (12 atoms): 42 s on 8 vCPUs (AMD EPYC).", "LDA single points in our DFT code, with a search for lower electronic states (180 atoms): 298 s on 16 vCPUs (AMD EPYC).", "HSE06 relaxation of the unit cell in our DFT code, with starts or steps proposed by the learned potential PET-MAD (12 atoms): 51 s on 8 vCPUs (AMD EPYC).", "HSE06 single points in our DFT code, with a search for lower electronic states (180 atoms): 186 s on one H200.", "r²SCAN relaxation of the unit cell in our DFT code, with starts or steps proposed by the learned potential PET-MAD, and its Berry phases (12 atoms): 49 s on 8 vCPUs (AMD EPYC).", "r²SCAN relaxations and elastic bands of a clean wall in our DFT code, with starts or steps proposed by the learned potential PET-MAD and a rough term for long-range fields (180 atoms): 5,047 s on 16 vCPUs (AMD EPYC).", "r²SCAN elastic band in our DFT code, repeated with more images, with starts or steps proposed by the learned potential PET-MAD (180 atoms): 4,020 s on 16 vCPUs (AMD EPYC).", "r²SCAN single points in our DFT code, with a search for lower electronic states (180 atoms): 1,524 s on 16 vCPUs (AMD EPYC).", "PBEsol relaxation of the unit cell in our DFT code, with starts or steps proposed by the learned potential PET-MAD, and its Berry phases (12 atoms): 51 s on 8 vCPUs (AMD EPYC).", "PBEsol relaxations and elastic bands of a clean wall in our DFT code, with starts or steps proposed by the learned potential PET-MAD and a rough term for long-range fields (180 atoms): 8,772 s on 16 vCPUs (AMD EPYC).", "PBEsol elastic band in our DFT code, repeated with more images, with starts or steps proposed by the learned potential PET-MAD (180 atoms): 3,665 s on 16 vCPUs (AMD EPYC).", "PBEsol single points in our DFT code, with a search for lower electronic states (180 atoms): 450 s on 16 vCPUs (AMD EPYC)."]}